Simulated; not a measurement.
{"formula": "LaAuSb2", "space_group": "P4/nmm", "property": "the elastic constants, and the bulk, shear and Young's moduli, in a hybrid", "method": {"name": "small strains in a hybrid, starting from the crystal as relaxed in r²SCANh", "program": "dft", "run_in": "r²SCANh", "as_run": ["There are no elastic constants in r²SCANh. A strained cell's energy doesn't fit a stress that is linear in the strain, as happens near an instability. That was in r²SCAN at r²SCANh's lattice, where the cells are first relaxed, so none was run in r²SCANh."], "in_general": "The crystal is strained slightly along each independent direction, in the hybrid that relaxed it and its own magnetic order. Each cell's atoms are relaxed on a coarse k-mesh, and r²SCAN's change of stress on a fine one corrects for that, except in a magnetic or correlated insulator, or where a strain nearly closes r²SCAN's gap. The moduli are Hill's means at 0 K. The DFT code relaxes the crystal and each strained cell's atoms, and gives the stresses. Our own scripts combine them and fit the constants."}, "structure": {"origin_choice": 2, "cell": {"a": 4.429, "c": 10.747}, "sites": [["La", "2c", 0.25, 0.25, 0.2535], ["Au", "2a", 0.75, 0.25, 0], ["Sb", "2b", 0.75, 0.25, 0.5], ["Sb", "2c", 0.25, 0.25, 0.8331]], "relaxed_in": "r²SCANh", "starting_structure": "a measured one from the Crystallography Open Database"}, "values": {"bulk_modulus_in_GPa": null, "shear_modulus_in_GPa": null, "Young's_modulus_in_GPa": null}, "notes_on_the_results": {"notes": ["There are no elastic constants in r²SCANh. A strained cell's energy doesn't fit a stress that is linear in the strain, as happens near an instability. That was in r²SCAN at r²SCANh's lattice, where the cells are first relaxed, so none was run in r²SCANh."]}, "run_times": {"this_calculation": ["r²SCAN relaxation in a fixed cell for the elastic constants, 5 runs (8 atoms, 1,575 k-points): from 40 s (4 steps) to 3.7 min (10 steps) on 16 vCPUs, summing to 10 min."]}}